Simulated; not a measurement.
{"formula": "Np2AuSb4", "space_group": "P-4m2", "property": "Mössbauer parameters", "of": {"nucleus": "237Np"}, "method": {"name": "r²SCAN+rVV10", "program": "dft", "known_error": "In our tests its isomer shifts missed 6 measured ones by 6 mm/s on average, of a range of 92."}, "notes": ["The parameters are for atoms at rest. They are calculated with harder PAW data than usual. Velocities are for the γ ray of 59.54 keV. The coupling is eQVzz, for the ground level's tabulated quadrupole moment Q of +3886 mb (Stone, IAEA, INDC(NDS)-0833, 2021).", "The isomer shift is against NpAl₂, from the density at the nucleus by a straight line that is fitted to the measured shifts of 6 sites. So few sites, of which only one is in a metal, make the known error itself unsure. The one of Np(VI) was missed by 16 mm/s when it was left out of the fit. We haven't compared this nucleus's calculated couplings with measured ones.", "Spin–orbit coupling is left out, which can move the gradients at and beside Np, Au and Sb. In our tests it moved some heavy elements' by next to nothing, and Bi's in Bi₂Se₃ by over half.", "The gradients are those of the magnetic state, whose order, uneven filling of the orbitals or slight distortion can give a site a gradient or an asymmetry that the structure's symmetry forbids.", "The remaining notes are on the crystal's structure and ground state.", "A partly filled 5f shell has several states in r²SCAN, and a calculation can end in one that is up to 0.1 eV per atom above the lowest, with another gap and another ranking of the magnetic orders. In our tests, r²SCAN's volumes for metals with moments on uranium, plutonium or americium ran from 6% too small to 15% too large.", "The ground state's moments on neptunium are the spins alone, without the orbital moments that spin–orbit coupling brings. The real moments on neptunium, and their order, may be quite different, and in many such metals they vanish.", "DFT can miss strong correlation in the 5f bands of neptunium, so the real states at the Fermi level may be quite different.", "r²SCAN+rVV10 can give a metal moments that are too large, or that the real one lacks, and can choose the wrong order."], "caution": "The crystal's structure or ground state is in some doubt; see the notes after the results.", "values": {"sites": {"Np": {"isomer_shift_mm_per_s": 22, "quadrupole_coupling_mm_per_s": null}}}, "structure": {"cell": {"a": 4.393, "c": 9.728}, "sites": [["Np", "2g", 0, 0.5, 0.2438], ["Au", "1a", 0, 0, 0], ["Sb", "1c", 0.5, 0.5, 0.5], ["Sb", "1d", 0, 0, 0.5], ["Sb", "2g", 0, 0.5, 0.8359]], "relaxed_in": "r²SCAN+rVV10", "starting_structure": "a calculated one from the Alexandria database"}, "ground_state": {"method": "r²SCAN+rVV10", "program": "dft", "energy_above_hull_meV_per_atom": 0, "magnetic_order": "antiferromagnetic", "kind_of_order_is_decided_in_this_method": false}, "notes_on_the_results": {"notes": ["At Np the calculation gives a quadrupole coupling eQVzz of +10.25 mm/s, from Vzz = +5.24 along c and η = 0.40, with Vzz in 10²¹ V/m².", "No quadrupole coupling is given as a value, since the f shell may be partly filled, and this calculation can't be relied on for which of its orbitals are filled.", "No hyperfine field is given, since at Np it usually comes mostly from the 5f electrons' orbital moment, which needs spin–orbit coupling.", "The remaining notes are on the crystal's structure and ground state.", "The magnetic order is undecided, since the lowest states are too close to rank with confidence."]}, "run_times": {"this_property": ["r²SCAN+rVV10 single point with electric field gradients, 2 runs (7 atoms, spin-polarised, 800 eV cutoff): 5.5 min (968 k-points) and 12 min (2,028 k-points) on 16 vCPUs (Intel Xeon)."]}}